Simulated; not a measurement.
{"formula": "InB4O7", "space_group": "Pmn2_1", "property": "band gap and magnetic moments under pressure", "method": {"name": "r²SCAN, from cells of slightly less and more volume with the shape and atoms relaxed, at 0 K", "program": "dft", "known_error": "In our tests of r²SCAN on nine mostly stiff crystals without moments, the gap's dE/d ln V was on average 1.0 eV from the measured one and its dE/dP 7 meV per GPa, though a soft crystal's error per GPa can be many times that, and those tests say nothing of a magnet's slopes."}, "notes": ["The remaining notes are on the crystal's structure and ground state.", "r²SCAN can choose the wrong magnetic order, or give one to a crystal that really has none."], "caution": "Some of these results are doubtful; see the notes after them.", "structure": {"cell": {"a": 10.82, "b": 4.431, "c": 4.216}, "sites": [["In", "2a", 0, 0.1582, 0], ["B", "4b", 0.122, 0.6712, 0.4372], ["B", "4b", 0.2487, 0.825, 0.9085], ["O", "2a", 0, 0.767, 0.3272], ["O", "4b", 0.1364, 0.7303, 0.7692], ["O", "4b", 0.1426, 0.357, 0.3552], ["O", "4b", 0.2199, 0.8688, 0.2636]], "relaxed_in": "r²SCAN", "starting_structure": "a calculated one from the Alexandria database"}, "values": {"gap_slope_with_pressure_meV_per_GPa": -1.9, "gap_slope_with_log_volume_eV": 0.27, "least_direct_gap_slope_with_log_volume_eV": 0.41, "log_moment_slope_with_log_volume": 0.14, "hydrostatic_bulk_modulus_GPa": 144}, "ground_state": {"method": "r²SCAN", "program": "dft", "energy_above_hull_meV_per_atom": 76, "band_gap_eV": 1.08, "magnetic_order": "antiferromagnetic"}, "notes_on_the_results": {"notes": ["With 2% less and more volume (steps of 0.02 in ln V), and the shape and atoms relaxed, in the same magnetic order, the pressure changes by +2.99 and −2.76 GPa, which is a bulk modulus of 144 GPa. Each 1% of volume changes a by 0.35%, b by 0.34% and c by 0.31%.", "The r²SCAN gap changes by −5 meV when squeezed and by +6 meV when stretched, so dE/d ln V is 0.27 eV and dE/dP is −1.9 meV per GPa.", "The least direct gap changes by −8 meV when squeezed and by +8 meV when stretched, so its dE/d ln V is 0.41 eV and its dE/dP is −2.8 meV per GPa.", "The integral of the spin density's size, which is 0.08 μB per atom, changes by −0.27% when squeezed and by +0.28% when stretched, so d ln m/d ln V is 0.14.", "A slope of under 1 eV in the volume is within the method's error, so even its sign is unsure.", "The remaining notes are on the crystal's structure and ground state.", "Where a spin is spread over several atoms, as here, the gap in r²SCAN was typically about half of HSE06's in our tests."]}, "run_times": {"this_property": ["r²SCAN relaxation in a fixed cell, 6 runs (48 atoms, 108 k-points, spin-polarised): from 43 s (2 steps) to 2.0 min (5 steps) on 16 vCPUs (AMD EPYC), summing to 7.3 min.", "r²SCAN single point with band energies, 3 runs (48 atoms, 108 k-points, bands at 42 k-points, spin-polarised): 47 to 49 s each on 16 vCPUs (AMD EPYC), summing to 2.4 min.", "Together these used 2.6 vCPU-hours."]}}